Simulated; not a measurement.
{"material": "amorphous Al₇₀Hf₂₂Si₈ oxynitride with 34% N", "family": "amorphous high-κ oxides", "design": {"base": "Al", "second": "Hf", "second_percent": 22, "third": "Si", "third_percent": 8, "fourth": null, "fourth_percent": 0, "nitrogen": 34}, "nominal_atomic_percent": {"Al": 29.04, "Hf": 9.13, "N": 19.89, "O": 38.62, "Si": 3.32}, "method": "One cell of this glass, which learned potentials quenched from the melt and DFT then relaxed. One cell's values scatter about the glass's. Springs kept the hot anions from pairing. So fast a quench leaves more disorder than a real glass has, and the composition may really crystallise or unmix. VASP then calculated the cells in r²SCAN+rVV10 at one k-point, without spin. A cell counts as relaxed if no force is over 0.15 eV/Å. A learned potential proposes how the ions follow a strain or a field, and directions in which it slides are pinned. That can leave one cell's modulus a fifth too high. The moduli are Voigt's averages, an upper bound. Neighbours are counted within 1.32 times the cation's usual distance to its three nearest anions, and their means are over the cations. The mean bond length averages each kind of bond's median. The formation energy is from the elements' crystals and molecules, whose runs had their own cutoff and k-meshes, with no correction. The electrons' responses are plain r²SCAN's. The spectrum is of independent electrons on a finer mesh, with the empty bands raised by HSE06's shift. Tauc's line is fitted where α is 30,000 to 200,000 per cm, and no gap is given where it ends well below the cells' lowest transitions. The index is at 633 nm, from ε∞ in a finite field, with that spectrum's dispersion.", "check_against_measurements": {"summary": "Against measurements on dense films and bulk glasses of oxides and oxynitrides, this method's mean error, and its root-mean-square error in a change, were: density 1% low and 5% (45 cases); Young's modulus 18% low and 21% (29 cases); index 1% high and 3% (34 cases); dielectric constant κ 3% low and 37% (76 cases); Tauc gap 13% low and 23% (31 cases, and 1 with no value). Over amorphous materials of all sorts, they were 1% high and 2% for 50 bond lengths, and 1% high and 13% for 53 coordination numbers. No formation energy or thermal conductivity was compared.", "properties": {"density": {"bar": "met", "least_change_taken_as_resolved": "12%"}, "Young's modulus": {"bar": "missed, with an error in a change of 21% (23% among films), against a bar of 11% and 64% for predicting no change", "least_change_taken_as_resolved": "26%"}, "refractive index": {"bar": "missed, with an error in a change of 4.1% among films, against a bar of 3.5% and 19% for predicting no change", "least_change_taken_as_resolved": "7%"}, "dielectric constant κ": {"bar": "missed, with an error in a change of 37% (45% among films), against a bar of 15% and 90% for predicting no change", "least_change_taken_as_resolved": "57%"}, "Tauc gap": {"bar": "missed, with an error in a change of 23%, against a bar of 9% and 39% for predicting no change", "least_change_taken_as_resolved": "26%"}, "mean bond length": {"bar": "missed, with an error in a change of 2.7% among films, against a bar of 2% and 22% for predicting no change", "least_change_taken_as_resolved": "4%"}, "mean coordination number": {"bar": "missed, with an error in a change of 13% (15% among films), against a bar of 10% and 69% for predicting no change", "least_change_taken_as_resolved": "17%"}}}, "atoms_in_the_cell": {"Al": 30, "Hf": 9, "N": 20, "O": 39, "Si": 3}, "density_g_per_cm3": 5.114, "youngs_modulus_gpa": 193.344, "mean_coordination": 4.714, "mean_bond_length_angstrom": 1.915, "formation_energy_ev_per_atom": -2.616, "static_dielectric_constant": 12.669, "refractive_index": 1.985, "tauc_gap_ev": 4.577, "bulk_modulus_gpa": 149.361, "shear_modulus_gpa": 75.275, "electronic_dielectric_constant": 3.823, "hse06_gap_between_levels_at_gamma_ev": 4.297, "failures": [], "structure_from_the_learned_potential": {"cubic_cell_side_angstrom": 10.352, "positions_angstrom": {"Al": [[2.943, 0.849, 5.891], [8.932, 8.046, 2.196], [5.092, 8.772, 5.519], [6.355, 7.098, 3.446], [0.171, 1.989, 4.197], [4.258, 0.332, 0.329], [6.217, 5.739, 6.451], [4.41, 2.658, 8.361], [7.779, 2.672, 6.095], [3.166, 7.795, 9.938], [8.383, 7.056, 8.77], [2.035, 1.097, 9.141], [6.373, 8.19, 0.381], [0.802, 6.04, 9.296], [9.892, 9.368, 9.638], [3.633, 9.351, 7.658], [5.79, 5.188, 9.502], [9.315, 5.218, 3.424], [1.066, 7.635, 7.493], [6.757, 0.824, 1.127], [4.208, 6.155, 1.511], [3.92, 1.848, 2.767], [8.743, 5.436, 0.756], [9.978, 3.356, 9.121], [8.942, 4.967, 6.506], [1.391, 6.94, 2.105], [1.995, 8.363, 4.912], [1.833, 4.07, 3.121], [1.339, 5.403, 5.72], [3.192, 5.71, 8.16]], "Hf": [[8.924, 7.637, 5.422], [2.83, 3.843, 0.215], [7.352, 9.912, 7.909], [9.519, 2.588, 1.603], [4.018, 5.544, 4.396], [10.225, 1.411, 6.996], [1.317, 9.903, 1.795], [6.106, 3.869, 2.101], [7.719, 0.27, 4.26]], "N": [[1.384, 5.755, 7.499], [8.023, 6.544, 7.053], [3.326, 9.373, 5.621], [4.854, 4.559, 0.623], [8.525, 2.621, 10.059], [3.413, 0.114, 2.146], [3.583, 1.832, 9.827], [9.291, 3.327, 7.293], [7.547, 8.562, 9.408], [10.278, 7.658, 8.948], [5.692, 9.718, 1.18], [9.908, 6.437, 1.943], [9.375, 10.34, 8.138], [8.147, 4.255, 2.053], [9.005, 1.538, 5.172], [0.069, 3.607, 3.292], [2.528, 5.928, 9.984], [9.997, 5.719, 5.154], [2.666, 5.634, 2.501], [5.493, 6.976, 5.178]], "O": [[7.992, 1.142, 2.317], [7.392, 5.913, 9.958], [7.205, 7.653, 1.88], [3.327, 3.986, 8.494], [3.767, 9.46, 9.51], [1.297, 1.407, 5.438], [2.705, 2.896, 2.113], [4.47, 7.811, 2.738], [4.303, 1.974, 6.733], [5.497, 5.693, 2.812], [6.539, 0.959, 9.706], [7.646, 9.324, 5.929], [6.058, 3.441, 8.822], [0.326, 1.074, 2.671], [2.528, 6.696, 5.189], [7.361, 4.384, 5.833], [6.394, 1.996, 5.054], [2.339, 4.216, 4.835], [5.486, 1.933, 1.768], [0.715, 3.32, 0.427], [2.079, 8.129, 0.942], [3.813, 1.615, 4.507], [0.516, 8.368, 5.988], [5.704, 9.658, 3.944], [7.972, 6.548, 3.978], [0.953, 2.306, 8.481], [8.83, 9.003, 3.713], [4.85, 4.318, 5.881], [9.728, 5.1, 9.621], [7.212, 1.673, 7.512], [1.075, 0.06, 10.182], [5.11, 5.901, 7.996], [5.369, 9.355, 7.213], [1.303, 8.391, 3.28], [2.364, 0.31, 7.595], [4.851, 7.211, 0.159], [2.824, 7.787, 8.06], [4.817, 3.499, 3.648], [9.698, 9.195, 1.092]], "Si": [[4.896, 2.717, 5.246], [7.258, 2.302, 9.04], [4.731, 9.403, 2.569]]}}, "structure_relaxed_by_dft": {"cubic_cell_side_angstrom": 10.34, "positions_angstrom": {"Al": [[2.943, 0.843, 5.881], [8.924, 8.03, 2.207], [5.105, 8.762, 5.523], [6.352, 7.085, 3.441], [0.178, 1.98, 4.197], [4.278, 0.351, 0.322], [6.216, 5.738, 6.443], [4.404, 2.665, 8.349], [7.773, 2.668, 6.087], [3.173, 7.784, 9.922], [8.377, 7.062, 8.751], [2.023, 1.097, 9.132], [6.38, 8.18, 0.38], [0.8, 6.03, 9.293], [9.848, 9.348, 9.633], [3.62, 9.345, 7.654], [5.773, 5.224, 9.494], [9.293, 5.207, 3.428], [1.062, 7.623, 7.491], [6.77, 0.828, 1.105], [4.214, 6.161, 1.52], [3.929, 1.852, 2.757], [8.738, 5.44, 0.763], [9.941, 3.344, 9.116], [8.922, 4.964, 6.501], [1.392, 6.932, 2.108], [1.997, 8.353, 4.912], [1.828, 4.061, 3.118], [1.339, 5.395, 5.718], [3.179, 5.703, 8.141]], "Hf": [[8.914, 7.641, 5.409], [2.823, 3.839, 0.217], [7.327, 9.915, 7.905], [9.521, 2.57, 1.612], [4.014, 5.532, 4.391], [10.225, 1.409, 6.989], [1.32, 9.883, 1.785], [6.105, 3.863, 2.088], [7.704, 0.275, 4.256]], "N": [[1.375, 5.749, 7.494], [7.996, 6.536, 7.042], [3.334, 9.36, 5.62], [4.849, 4.559, 0.621], [8.491, 2.586, 10.067], [3.419, 0.115, 2.132], [3.572, 1.842, 9.816], [9.248, 3.324, 7.305], [7.569, 8.58, 9.409], [10.255, 7.642, 8.939], [5.7, 9.709, 1.18], [9.905, 6.429, 1.947], [9.361, 10.322, 8.114], [8.143, 4.255, 2.057], [9.0, 1.543, 5.172], [0.064, 3.598, 3.293], [2.531, 5.927, 9.964], [9.982, 5.709, 5.149], [2.668, 5.618, 2.492], [5.494, 6.967, 5.172]], "O": [[7.987, 1.128, 2.322], [7.388, 5.929, 9.942], [7.197, 7.638, 1.881], [3.317, 3.984, 8.484], [3.759, 9.463, 9.506], [1.305, 1.403, 5.43], [2.706, 2.896, 2.108], [4.472, 7.791, 2.714], [4.296, 1.968, 6.725], [5.495, 5.672, 2.821], [6.497, 0.953, 9.667], [7.614, 9.309, 5.918], [6.044, 3.462, 8.803], [0.342, 1.073, 2.67], [2.528, 6.689, 5.184], [7.352, 4.376, 5.807], [6.391, 1.974, 5.044], [2.337, 4.211, 4.83], [5.482, 1.929, 1.736], [0.713, 3.307, 0.429], [2.087, 8.116, 0.942], [3.808, 1.602, 4.497], [0.516, 8.352, 5.982], [5.702, 9.633, 3.942], [7.973, 6.547, 3.971], [0.939, 2.311, 8.479], [8.83, 8.995, 3.718], [4.844, 4.305, 5.868], [9.718, 5.082, 9.621], [7.183, 1.674, 7.49], [1.056, 0.065, 10.169], [5.089, 5.903, 7.977], [5.36, 9.345, 7.223], [1.31, 8.382, 3.279], [2.352, 0.314, 7.584], [4.864, 7.195, 0.145], [2.812, 7.785, 8.056], [4.816, 3.476, 3.633], [9.69, 9.176, 1.104]], "Si": [[4.892, 2.704, 5.236], [7.233, 2.312, 9.016], [4.731, 9.392, 2.559]]}}, "run_times": ["melt and quench on the learned potential PET-MAD-S 1.6 (with VASP's single points, to correct its pressure), 6 runs (99 to 101 atoms): 6,089 to 6,901 s each on 4 vCPUs (AMD EPYC, Intel Xeon).", "r²SCAN+rVV10 relaxation in VASP, 6 runs (99 to 101 atoms): 193 to 467 s each on 16 vCPUs (AMD EPYC, Intel Xeon).", "r²SCAN response to a field in VASP, 4 runs (99 to 101 atoms): 816 to 1,156 s each on 16 vCPUs (AMD EPYC).", "r²SCAN+rVV10 force constants in VASP, 4 runs (99 to 101 atoms): 428 to 696 s each on 16 vCPUs (AMD EPYC).", "r²SCAN+rVV10 elastic constants in VASP, 6 runs (99 to 101 atoms): 521 to 914 s each on 16 vCPUs (AMD EPYC, Intel Xeon).", "HSE06 levels in VASP, 4 runs (99 to 101 atoms): 102 to 170 s each on 16 vCPUs (AMD EPYC, Intel Xeon).", "r²SCAN optical spectrum in VASP, 4 runs (99 to 101 atoms): 558 to 768 s each on 16 vCPUs (AMD EPYC)."]}